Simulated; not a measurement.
{"property": "adsorption energy", "adsorbate": "SiMeCl3", "adsorbate_name": "trichloro(methyl)silane", "adsorbate_formula": "CH3Cl3Si", "surface": "bare RuAl(110)", "series": ["Adsorption of the methylchlorosilanes on bare RuAl(110), changing the number of Cl", "Adsorption of SiMeCl3 on bare silicides and aluminides, changing the compound"], "definition": "The energy of the slab with one adsorbate, less those of the relaxed clean slab and the free adsorbate, so that a negative one means binding. It has no zero-point, thermal or spin–orbit term.", "method": "Plane-wave PAW DFT, with a dipole correction and Gaussian smearing of 0.2 eV, extrapolated to none. r²SCAN+rVV10 relaxed the slabs at a cutoff of 570 eV with a shifted 2×2 mesh, and their energies are single points with a Γ-centred 3×3 mesh. rev-vdW-DF2 and vdW-DF2 each relaxed the lowest structure and its references again, with no search of its own (so a looser form may be lower in it) and with the slab scaled to its own lattice, at 510 eV (570 for vdW-DF2). The free adsorbate is in a box, at Γ with 0.01 eV of smearing. The DFT code's cutoffs are the middle of a smooth edge, and its single points have its search for lower electronic states. The slab's runs have no spin, though r²SCAN+rVV10 would lower the clean one's free energy at this smearing by 0.04 eV by making it magnetic, which is probably an artefact.", "slab": "The slab was cut from the bulk crystal, with 4 atomic layers. The lowest 2 are held at the bulk's places. Its cell has 32 Ru and 32 Al, and one adsorbate on one side, which is 1.00 per nm².", "search": "The learned potential PET-MAD with D3 and another learned potential proposed poses from 240 starts and 48 further moves. DFT took a few steps in 10 trials, and went on to relax 4. The search was for the whole molecule, and didn't look for its reactions, whose products may lie much lower. Starts were put in contact, so a barrier may lie between the gas and a structure here.", "known_errors": "Against 16 measured energies of NH₃ and small organic molecules on Cu, Ag, Au and Pt, r²SCAN+rVV10 failed our check. It missed them by 0.22 eV on average (31% of their mean), always binding too strongly, and changes between like cases by 0.22 eV (42%). The other methods' errors in the energies were 11% in rev-vdW-DF2, 34% in vdW-DF2 and 55% in RPBE (4 cases). None of those adsorbates had Cl or Si. Against the RPA on its own structures, on Cu, Ru, Mo and TiN, r²SCAN+rVV10 bound molecules more strongly by 0.42 eV on average (44%, in 38 cases), and atoms and radicals by 0.45 eV (12%, in 17). rev-vdW-DF2 did so by 21% and 13%. In 70 random cases, two searches that were at least as thorough as this one differed by over 0.05 eV in five (by up to 1.2 eV, or about 50%), and in a sixth only one of them found a minimum with the molecule whole. So a lower structure is missed in a few per cent or more. In 25 cases, 1.3 to 2 times the area moved the energy by 0.02 eV on average (1%), and 0.19 at most. On ten metallic faces two more held layers moved CO's and O's energies by 0.06 eV on average (2%), and by 0.13 at most.", "adsorption_energy_eV": {"r²SCAN+rVV10": -0.94, "rev-vdW-DF2": -0.81, "vdW-DF2": -0.49}, "agreement": "The 3 functionals agree on the sign. They span 0.45 eV, or 48% of r²SCAN+rVV10's value.", "lower_product_from_another_start": {"about": "So in r²SCAN+rVV10 the whole adsorbate is at best metastable. The barrier to this wasn't calculated and may be high, and other products may lie lower.", "binding": "It is split into CH3Si (bonded to the surface's Al and Ru) and 3 × Cl (bonded to the surface's Al and Ru). Within the adsorbate 3 Si–Cl bonds opened.", "energy_from_the_same_zero_eV": {"r²SCAN+rVV10": -3.65, "rev-vdW-DF2": -3.29, "vdW-DF2": -1.95}}, "log10_of_the_desorption_rate_per_s": {"about": "Only an estimate, which takes the binding energy for the barrier. Its prefactor of 1e16 per second is assumed, and could be off by two or three powers of ten. Each 0.1 eV of error in the energy is about another, and r²SCAN+rVV10 mostly binds too strongly, so the true rate is probably higher, and may lie outside the range. A reaction may come first.", "150 °C": {"r²SCAN+rVV10": 5, "range_over_the_functionals": [5, 10]}, "300 °C": {"r²SCAN+rVV10": 8, "range_over_the_functionals": [8, 12]}}, "in_r²SCAN+rVV10": {"geometry": {"about": "A bond here is a distance within 0.4 Å of the sum of two covalent radii, or 0.3 Å with H.", "binding": "2 of its Cl are each bonded to 1 Ru of the surface.", "bonds_to_the_surface": {"adsorbate Cl (which had bonds to 1 Si) to surface Ru": {"ang": [2.61, 2.61], "bond_index_ICOBI": [0.16, 0.16]}}, "height_of_its_lowest_Cl_over_the_outermost_Al_and_Ru_ang": 2.7, "its_most_changed_bonds_free_and_adsorbed_ang": {"Si–Cl": [[2.04, 2.067], [2.04, 2.067], [2.039, 2.035]], "Si–C": [[1.838, 1.832]], "C–H": [[1.091, 1.095], [1.091, 1.092], [1.091, 1.092]]}, "largest_move_in_the_slab_but_for_H_ang": {"Ru": 0.1}, "shortest_distance_to_its_periodic_images_ang": 6.63}, "parts_of_the_energy_eV": {"straining_the_slab": 0.07, "straining_the_adsorbate": 0.02, "joining_the_two_in_those_shapes": -1.03}, "rVV10's_term_within_the_whole_eV": -0.44, "bader_charges_e": {"net_on_the_adsorbate's_atoms": -0.04, "at_its_closest_bonds_before_and_after": {"adsorbate Cl (which had bonds to 1 Si)": [-0.78, -0.77], "surface Ru": [-1.84, -1.72]}}, "dipole_of_the_free_adsorbate_debye": 1.95, "work_function_clean_and_covered_eV": [4.82, 4.07], "d_band_centre_of_the_clean_site_from_the_fermi_level_eV": {"Ru": -0.92}, "other_relaxed_structures": [{"binding": "2 of its Cl are each bonded to 1 Ru of the surface.", "closest_bonds": ["adsorbate Cl (which had bonds to 1 Si) to surface Ru, 2.62 Å", "adsorbate Cl (which had bonds to 1 Si) to surface Ru, 2.62 Å"], "energy_from_the_same_zero_eV": -0.89}], "structure": {"about": "In Å, from the slab's nearest atom, with z along the outward normal.", "cell_ang": [[11.907, 0.0, 0.0], [-5.954, 8.42, 0.0], [0.0, 0.0, 27.0]], "adsorbate": ["Si 1.51 -0.67 3.56", "C 1.50 -2.50 3.61", "H 2.38 -2.86 4.15", "H 1.50 -2.94 2.61", "H 0.60 -2.84 4.13", "Cl 1.52 0.12 5.44", "Cl -0.15 0.09 2.60", "Cl 3.19 0.07 2.61"], "nearest_atoms_of_the_slab": ["Ru 0.00 0.00 0.00", "Ru 3.04 0.00 0.00", "Al 1.52 -2.09 -0.15", "Ru 0.03 -4.20 -0.10", "Ru 3.00 -4.20 -0.10", "Al -1.47 2.12 -0.11", "Al 4.50 2.12 -0.11", "Al 4.51 -2.12 -0.11", "Al -1.47 -2.11 -0.11", "Al 1.52 2.10 -0.12"]}}, "as_the_other_functionals_relaxed_it": {"rev-vdW-DF2": {"lattice_longer_by_percent": 0.5, "bond_from_its_Cl_to_Ru_ang": 2.62}, "vdW-DF2": {"lattice_longer_by_percent": 2.7, "binding": "Its Cl is near enough to the surface's Ru for a long or partial bond.", "distance_from_its_Cl_to_Ru_ang": 3.15}}, "orbital_levels_from_the_vacuum_eV": {"about": "An empty level within 1.2 eV of the vacuum is left out.", "r²SCAN+rVV10": {"free_adsorbate": {"highest_filled": -8.11}}}, "runs_below": "They are those on the slab with its adsorbate, and any that ran out of memory. The references' had like inputs, and are left out with their warnings. The first steps were stopped after six on purpose, which the DFT code can call a failure.", "run_times": ["relaxations with a learned potential, and not DFT (72 atoms): 25 s on one shared H100.", "search for poses with the learned potential PET-MAD-S 1.6.0 and D3 (72 atoms): 620 s on 16 vCPUs (Intel Xeon).", "r²SCAN+rVV10 first steps from several poses in the DFT code, 3 runs (72 atoms): 445 to 848 s each on 8 vCPUs (AMD EPYC, Intel Xeon).", "r²SCAN+rVV10 relaxation, 2 runs (72 atoms): 418 to 607 s each on 8 vCPUs (Intel Xeon).", "r²SCAN+rVV10 single point, 3 runs (72 atoms): 302 to 451 s each on 8 vCPUs (AMD EPYC).", "rev-vdW-DF2 relaxation, 2 runs (72 atoms): 96 to 194 s each on 8 vCPUs (AMD EPYC, Intel Xeon).", "rev-vdW-DF2 single point, 2 runs (72 atoms): 52 to 74 s each on 8 vCPUs (AMD EPYC, Intel Xeon).", "vdW-DF2 relaxation, 2 runs (72 atoms): 220 to 224 s each on 8 vCPUs (AMD EPYC).", "vdW-DF2 single point, 2 runs (72 atoms): 66 to 81 s each on 8 vCPUs (AMD EPYC)."]}